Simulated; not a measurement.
{"formula": "KMgGaF6", "space_group": "Imma", "property": "electric field gradients and quadrupole couplings", "method": {"name": "r²SCAN", "program": "dft", "known_error": "In our tests on 74 crystals, 83 quadrupole couplings of various elements lay typically 10% from the measured ones, and within 25% four times in five, though small ones can be far off."}, "notes": ["The gradients are for atoms at rest. Vzz is the tensor's principal value of largest size. A coupling is the size of eQVzz/h, for the isotope's tabulated quadrupole moment Q (Stone, IAEA, INDC(NDS)-0833, 2021). A site's number counts its element's sites in the structure's order.", "The remaining notes are on the crystal's structure and ground state.", "The gap of a halide in r²SCAN is typically 25 to 35% too narrow, by our tests."], "caution": "Some of these results are doubtful; see the notes after them.", "values": {"sites": {"K": {"Vzz_1e21_V_per_m2": -0.87, "asymmetry": 0.43, "isotope": "39K", "quadrupole_coupling_size_MHz": 1.27, "highest_NQR_line_MHz": 0.655}, "Mg": {"Vzz_1e21_V_per_m2": -1.43, "asymmetry": 0.22, "isotope": "25Mg", "quadrupole_coupling_size_MHz": 6.87, "highest_NQR_line_MHz": 2.04}, "Ga": {"Vzz_1e21_V_per_m2": 4.6, "asymmetry": 0.23, "Vzz_axis": "towards a neighbouring F", "isotope": "69Ga", "quadrupole_coupling_size_MHz": 19.0, "highest_NQR_line_MHz": 9.59}, "F1": {"Vzz_1e21_V_per_m2": -2.72, "asymmetry": 0.95}, "F2": {"Vzz_1e21_V_per_m2": 11.1, "asymmetry": 0.34}, "F3": {"Vzz_1e21_V_per_m2": 8.94, "asymmetry": 0.32}}}, "structure": {"cell": {"a": 7.093, "b": 7.223, "c": 10.174}, "sites": [["K", "4e", 0, 0.25, 0.591], ["Mg", "4c", 0.25, 0.25, 0.25], ["Ga", "4a", 0, 0, 0], ["F", "4e", 0, 0.25, 0.3251], ["F", "4e", 0, 0.25, 0.9357], ["F", "16j", 0.1906, 0.051, 0.1214]], "relaxed_in": "r²SCAN", "starting_structure": "a calculated one from the Alexandria database"}, "ground_state": {"method": "r²SCAN", "program": "dft", "energy_above_hull_meV_per_atom": 19, "magnetic_order": "none"}, "notes_on_the_results": {"notes": ["By Löwdin's projections, Ga's p orbital along the axis of Vzz holds 0.37 electrons, and the two across it 0.37 each on average. These counts move charge from anions to cations, so they compare only between sites with like neighbours, and to about 0.03 electron. In our tests an imbalance of under 0.2 electron followed the gradient poorly.", "Where the asymmetry is near 1, Vzz's sign and axis say little."]}, "run_times": {"this_property": ["r²SCAN single point with electric field gradients (18 atoms, 144 k-points): 28 s on 4 vCPUs (Intel Xeon).", "r²SCAN single point (18 atoms, 144 k-points): 42 s on 4 vCPUs (Intel Xeon).", "Together these used 4.7 vCPU-minutes."]}}